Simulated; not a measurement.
{"formula": "Zn3Al13", "space_group": "Amm2", "property": "orbital make-up of the electronic states", "method": {"name": "r²SCAN, with Löwdin's projections of the states", "program": "our DFT code", "known_error": "In our tests on 61 crystals, our DFT code and VASP agreed within 0.05 eV on a centre and 1 point on a share nine times in ten, but another choice of orbitals often changes a share by 10 to 60% of itself, and typically moves a centre by 0.1 eV, or by 0.3 for an early metal's d and 0.7 for a metal's p."}, "notes": ["Our DFT code projects the states on free atoms' orbitals, made orthogonal by Löwdin's method, and our own script averages over energy, so counts and shares are approximate.", "A shell's centre is the mean energy of the middle 80% of its filled states, over all its element's atoms, and its marks are the means around their 10% and 90% points. Its count includes its share of the bonds, so a formally empty shell has one too.", "In our tests against measurement (in arXiv:1505.05245 and arXiv:2007.11150), r²SCAN put the d states of Zn and Cd 1.6 to 3.2 eV too high.", "Energies are from the Fermi level, and states are counted down to −17 eV. A shell may have gaps between its marks, so its centre is a mean and needn't be a level. Weight in a distant band can pull a mark far out, and the centre too.", "Densities of states are of both spins, and are converged to about 5%, except beside narrow peaks and in dips. Those at the Fermi level are averaged over about 0.1 eV, so beside a steep edge they take in its tail.", "The rest of the states lies in shells that aren't named, such as most elements' outer s, or in no orbital, as between the atoms. Most metals' empty p shells aren't projected on, so their neighbours' counts and shares take in part of that weight."], "values": {"filled_shells": {"Zn 3d": {"electrons_per_atom": 9.9, "centre_eV": -7.93, "lower_mark_eV": -8.2, "upper_mark_eV": -7.5}, "Al 3p": {"electrons_per_atom": 2.2, "centre_eV": -4.54, "lower_mark_eV": -9.1, "upper_mark_eV": -0.9}}, "states_at_the_fermi_level_per_eV_per_atom": 0.32, "mean_states_per_eV_per_atom_in_ranges_from_the_fermi_level": {"−1.5 to 0 eV": 0.33, "−0.3 to 0 eV": 0.29, "0 to 0.3 eV": 0.33, "0 to 1.5 eV": 0.37}, "shares_at_the_fermi_level_percent": {"Al 3p": 60, "Zn 3d": 1, "the rest": 39}, "states_at_the_fermi_level_per_eV_per_atom_of_its_element": {"Zn 3d": 0.016, "Al 3p": 0.24}}, "structure": {"cell": {"a": 8.02, "b": 7.903, "c": 7.944}, "sites": [["Zn", "2a", 0, 0, 0], ["Zn", "4c", 0.2498, 0, 0.2519], ["Al", "2a", 0, 0, 0.5012], ["Al", "2b", 0.5, 0, 0.002], ["Al", "2b", 0.5, 0, 0.5018], ["Al", "4c", 0.2498, 0, 0.7514], ["Al", "4d", 0, 0.2479, 0.2511], ["Al", "4e", 0.5, 0.2489, 0.2517], ["Al", "8f", 0.2493, 0.2489, 0.0016]], "relaxed_in": "r²SCAN", "starting_structure": "a calculated one from the Alexandria database"}, "ground_state": {"method": "r²SCAN", "program": "our DFT code", "energy_above_hull_meV_per_atom": 27, "magnetic_order": "none"}, "notes_on_the_results": {"notes": ["Within 1.5 eV of the Fermi level the density of states, per eV and atom and averaged over about 0.1 eV, is highest (0.41) at the upper end of that range. Within 1.5 eV of the Fermi level it is lowest (0.28) at −0.10 eV."]}, "run_times": {"this_property": ["Our DFT code, r²SCAN single point with density of states (16 atoms, 245 k-points, 1,152-point k-mesh for the density of states): 40 s on 16 vCPUs (AMD EPYC)."]}}